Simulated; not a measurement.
{"formula": "Tl3Mn2PaS6", "space_group": "C2/m", "property": "electric field gradients and quadrupole couplings", "method": {"name": "r²SCAN", "program": "dft", "known_error": "In our tests on 74 crystals, none a known magnet or with a U, 83 quadrupole couplings lay typically 10% from the measured ones, but small ones can be far off, and in four salts with nearly degenerate d orbitals Fe's Mössbauer splittings were mostly 1.6 to 3 times too large."}, "notes": ["The gradients are for atoms at rest. Vzz is the tensor's principal value of largest size. A coupling is the size of eQVzz/h, for the isotope's tabulated quadrupole moment Q (Stone, IAEA, INDC(NDS)-0833, 2021). A site's number counts its element's sites in the structure's order.", "Spin–orbit coupling is left out, which can move the gradients at and beside Tl and Pa. In our tests it moved some heavy elements' by next to nothing, and Bi's in Bi₂Se₃ by over half.", "We haven't compared a gradient at Tl1 and Tl2 with measurement, so the known error doesn't cover it.", "The gradients are those of the magnetic state, whose order, uneven filling of the orbitals or slight distortion can give a site a gradient or an asymmetry that the structure's symmetry forbids. Where it makes a site's atoms differ, the largest is given. An NQR line leaves out the hyperfine field of that order, which would split it.", "The remaining notes are on the crystal's structure and ground state.", "Few compounds of Pa have been made, so a missing competing phase is likelier than usual.", "With spin–orbit coupling a gap in r²SCAN is usually too narrow, so it needn't be nearer the real one than the gap without.", "r²SCAN can choose the wrong magnetic order, or give one to a crystal that really has none."], "caution": "The crystal's structure or ground state is in some doubt; see the notes after the results.", "values": {"sites": {"Tl1": {"Vzz_1e21_V_per_m2": -9.34, "asymmetry": 0.15}, "Tl2": {"Vzz_1e21_V_per_m2": -9.22, "asymmetry": 0.09}, "Mn": {"Vzz_1e21_V_per_m2": 0.7, "asymmetry": 0.12, "Vzz_axis": "at 55° to its shortest bond (to S)", "isotope": "55Mn", "quadrupole_coupling_size_MHz": 5.58, "highest_NQR_line_MHz": 1.67}, "Pa": {"Vzz_1e21_V_per_m2": null}, "S1": {"Vzz_1e21_V_per_m2": -3.24, "asymmetry": 0.44, "isotope": "33S", "quadrupole_coupling_size_MHz": 5.44, "highest_NQR_line_MHz": 2.81}, "S2": {"Vzz_1e21_V_per_m2": -3.27, "asymmetry": 0.44, "isotope": "33S", "quadrupole_coupling_size_MHz": 5.48, "highest_NQR_line_MHz": 2.83}}}, "structure": {"cell": {"a": 6.608, "b": 11.452, "c": 7.869, "beta": 106.23}, "sites": [["Tl", "2a", 0, 0, 0], ["Tl", "4g", 0, 0.333, 0], ["Mn", "4h", 0, 0.1665, 0.5], ["Pa", "2d", 0, 0.5, 0.5], ["S", "4i", 0.227, 0, 0.6914], ["S", "8j", 0.2321, 0.3317, 0.6907]], "relaxed_in": "r²SCAN", "starting_structure": "a calculated one from the Alexandria database"}, "ground_state": {"method": "r²SCAN", "program": "dft", "energy_above_hull_meV_per_atom": 0, "magnetic_order": "antiferromagnetic"}, "notes_on_the_results": {"notes": ["In 10²¹ V/m², Vzz comes out as +8.79 (asymmetry 0.03) at Pa. That isn't given as a value, since the f shell may be partly filled, and this calculation can't be relied on for which of its orbitals are filled.", "By Löwdin's projections, Mn's d orbitals hold 5.33 electrons, and dxy + dx²−y² − (dxz + dyz)/2 − dz² is +0.02, with z along the axis of Vzz. These counts move charge from anions to cations, so they compare only between sites with like neighbours, and to about 0.03 electron. A positive imbalance makes Vzz more positive, but uneven p orbitals, which aren't counted, often outweigh it.", "The remaining notes are on the crystal's structure and ground state.", "Without a U, the gap in r²SCAN of a compound with moments on an open d shell can be several times too narrow."]}, "run_times": {"this_property": ["r²SCAN single point with electric field gradients (24 atoms, 80 k-points, spin-polarised): 58 s on 16 vCPUs (Intel Xeon).", "r²SCAN single point (24 atoms, 80 k-points, spin-polarised): 42 s on 16 vCPUs (Intel Xeon).", "Together these used 27 vCPU-minutes."]}}